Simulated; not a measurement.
{"formula": "MnP2S6", "space_group": "C2/c", "property": "band gap", "method": {"name": "HSE06, without phonons or spin–orbit coupling", "program": "dft", "known_error": "In our tests on eight chalcogenides of divalent manganese, HSE06 missed the measured gap by 0.3 eV on average, and was about 1 eV too narrow in the one oxide."}, "notes": ["HSE06's band edges were sought on its k-mesh, at points where the ground state's bands lie at or near their edges, and where its own levels pointed to a narrower gap. So a place that symmetry doesn't fix is usually taken from those bands, and is only rough.", "Excitations within a partly filled d shell can absorb light far below this gap.", "Coordinates of k are in the reciprocal axes of the conventional cell.", "The remaining notes are on the crystal's structure and ground state.", "r²SCAN can choose the wrong magnetic order, or give one to a crystal that really has none."], "caution": "The crystal's structure or ground state is in some doubt; see the notes after the results.", "structure": {"cell": {"a": 12.748, "b": 12.557, "c": 5.707, "beta": 116.45}, "sites": [["Mn", "4e", 0, 0.2166, 0.25], ["P", "8f", 0.2199, 0.4163, 0.6491], ["S", "8f", 0.1087, 0.0848, 0.1243], ["S", "8f", 0.1328, 0.2867, 0.6692], ["S", "8f", 0.1524, 0.4402, 0.2389]], "relaxed_in": "r²SCAN", "starting_structure": "a calculated one from the Alexandria database"}, "values": {"band_gap_eV": 3.01, "gap_type": "indirect, but nearly direct", "valence_top_at": "zone-boundary point k = (0, 1, 0)", "conduction_bottom_at": "near k = (0.24, 0.01, −0.47)", "least_direct_gap_eV": 3.03, "least_direct_gap_at": "zone-boundary point k = (0, 1, 0)"}, "ground_state": {"method": "r²SCAN", "program": "dft", "energy_above_hull_meV_per_atom": 63, "band_gap_eV": 2.16, "magnetic_order": "antiferromagnetic"}, "notes_on_the_results": {"notes": ["The remaining notes are on the crystal's structure and ground state.", "Another structure of this formula, one from Alexandria in space group C2, lies 13 meV per atom below the crystal."]}, "run_times": {"this_property": ["HSE06 single point with band energies (18 atoms, 18 k-points, bands at 5 k-points, spin-polarised): 32 s on 16 vCPUs (AMD EPYC)."]}}